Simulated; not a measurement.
{"defect": "a vacancy of O", "passivant": "H and F", "place": "0.1 Å into the amorphous HfO₂ from interface 1, amorphous In₃GaZn₂O₈ under amorphous HfO₂", "stack": "amorphous HfO₂ on amorphous In₃GaZn₂O₈", "series": ["the passivants of one O vacancy (at O113, a vacancy of O) in a stack of amorphous HfO₂ on amorphous In₃GaZn₂O₈, by the passivant", "H and F, at the vacancy that O113 leaves in a stack of amorphous HfO₂ on amorphous InGa₃Zn₂O₈, and in stacks made from the same glass, by the channel's share of In among In and Ga"], "model": "The clean cell has 260 atoms and is 11.0 × 11.0 Å in the plane. It repeats 14 Å of amorphous In₃GaZn₂O₈ and 12 Å of amorphous HfO₂, with no vacuum. The periodic stack has 14 Å of amorphous In₃GaZn₂O₈ and 12 Å of amorphous HfO₂, with two abrupt interfaces and no hydrogen. Both glasses were melted and quenched together, with walls to keep their cations from mixing, on the learned potential NEP89, and then annealed on the learned potential PET-MAD, while a restraint kept the layers from polarising along the normal. This one was chosen from 8 that r²SCAN relaxed, by their energies, gaps, built-in fields and odd coordinations. It was quenched as InGaZnO₄, and In then replaced half of the Ga, evenly in depth and on the sites with more neighbours. r²SCAN aged it by keeping whichever of 812 local disturbances lowered it, and relaxed its atoms and its period at a fixed area. The glass rearranged on that replacement, with atoms moving by up to 2.3 Å, so a site may have other neighbours than in the InGaZnO₄ stack. The disorder of so small a cell leaves a built-in field of about 0.4 V/nm in the amorphous In₃GaZn₂O₈, in r²SCAN. It is one model of many possible local structures.", "method": "Plane-wave PAW DFT in our DFT code, with waves that fade out about a cutoff of 510 eV and end at 561, the one k-point (¼, ¼, ¼) and 0.01 eV of Gaussian smearing. The meta-GGA r²SCAN and the screened hybrid HSE06 each relaxed all the atoms, at a fixed lattice. The learned potential PET-MAD, which knows no charge, relaxed 44 starts of the bare defect and 60 with the passivant, and proposed their forms. Rough neutral single points, and then the relaxed states' orbitals, suggested which charges could be stable with the Fermi level between about -0.4 and 3.9 eV on HSE06's scale below. No charge past ±4 was tried, nor past ±2 in a cell that differs from the clean one only by an O atom or an added H. r²SCAN relaxed the likeliest forms, and any that were built by rule, with the charge +2, +1 or 0 when bare and +2 or 0 with the passivant. In each charge that the bare defect or the passivated one held, it also relaxed any new form among the lowest two that another learned potential found from those forms and 32 or more distortions. For the bare and the passivated defect that search had two rounds, whose starts and forms are counted together, repeats included. The second had more and other distortions, and handed up to twice as many forms to r²SCAN. HSE06 relaxed the lowest of them, and further starts. Each charge's lowest state was then solved again with a free spin and a search for lower electronic states. A charge counts only if it stays at the defect, and its periodic images are removed by this study's own solution of Komsa and Pasquarello's model for layered dielectrics. The single points are only of the charges that HSE06 holds. So small a cell can't show a shallow level. A layer's band edges are calculated apart, in the same functional on a k-mesh, and lined up by the potential at its inner atoms. They are the bulk material's, and lack a thin layer's confinement, though a monolayer's are those of the lone sheet. A crystal's have r²SCAN's shift from spin–orbit coupling, which nothing else has, and a glass's lie in the tails of its bands. No energy has vibrations or temperature.", "known_errors": "Against 10 measured activation energies of H₂'s reaction with dangling bonds and of the H's loss, with zero-point terms, HSE06 was 0.35 eV off on average (16% of their size). That missed our marks, but beat predicting no change between like cases. The others' mean misses were: HISS 0.36 eV (17%), r²SCAN 0.39 eV (18%). At the Si and Ge of a channel, its barriers counted from H₂ in the gas were on average 0.33 eV too low (21%), and its energies to free an H atom 0.48 eV too high (18%). Some of the measured barriers count from H₂ dissolved in the oxide, which could move that first error by 0.1 eV (6%) either way. Those are all in Si, SiGe, SiC or SiO₂, and no other material's, passivant's or step's energy was checked. r²SCAN's anharmonic X–H stretches were on average 2.6% from 12 measured ones, some of them on free surfaces. That failed our check, as it did no better between like cases than predicting no change. Against 10 measured levels of dangling bonds at Si and SiC under SiO₂, HSE06 was 0.58 eV off on average (28% of the gap). That failed our check, as it did no better between like cases than predicting no change. On Si its +1/0 levels were on average 0.31 eV too low (28%), and its 0/−1 levels 0.13 eV too high (12%). On SiC those of a C adatom over a second-layer C, which may not be the measured centre, were 2.01 eV too high (62%). Against 46 measured levels of main-group defects in bulk crystals, placed in the middle of such stacks' channels, HSE06 gave a value for 43, and was 0.13 eV off on average (7% of the gap). That missed our marks, but beat predicting no change between like cases. Against 24 measured levels of transition metals placed likewise, HSE06 was 0.18 eV off on average (13% of the gap). That passed our check. Against 9 measured levels in insulators, which are less surely assigned, HSE06 gave a value for 7, and was 0.54 eV off on average (8% of the insulator's calculated gap), mostly too low. That missed our marks, but beat predicting no change between like cases. Against 36 measured valence offsets at insulators, HSE06 was 0.73 eV off on average (36% of their size), mostly too low. That missed our marks, but beat predicting no change between like cases. HSE06's isotropic hyperfine couplings were a median of 22% from 9 measured ones. That missed our marks, but beat predicting no change between like cases. A 4×4 k-mesh moved r²SCAN's formation energies of seven defects by up to 0.03 eV (about 1%) in a stack on Si that is 12 Å wide, and a Si vacancy's by 0.18 eV (about 5%) in one of 11 Å. The search for forms had one round unless the method says two, and it can miss a lower one, above all in a glass. After one round, a harder search put some charge over 0.1 eV lower in r²SCAN in 18 of 70 random defects, by 0.55 eV on average (19% of those formation energies) and up to 1.3. After two, a third round did so in 8 of 50 others, by 0.47 eV on average (23% of those formation energies) and up to 1.0. A state with fewer than two unpaired electrons had our DFT code's light search for lower electronic states, and its standard one lowered none of 180 such states. In 139 defects, VASP's r²SCAN levels on the same structures differed by 0.02 eV on average (0.8% of the first layer's HSE06 gap). In 73 cases drawn at random, a wider search from another seed found a passivated form over 0.1 eV lower in r²SCAN for 21, by up to 3.44 eV (74% of its binding energy). In 69 cases, VASP's r²SCAN binding energy on the same structures differed by 0.03 eV on average (0.5%).", "notes": ["Bare: No vacancy was annealed. An ionic glass can close up around an ionised one, so charge +2 may reach lower forms, which would raise its levels. In two bulk cells of amorphous IGZO, anneals gained 0.5 to 0.9 eV, though much of that may have been the glass's own ageing.", "Bare: The defect may have further levels in its own layer's wider gap, since a charge whose orbital lies in the bands of amorphous In₃GaZn₂O₈ can't be kept on it here.", "Bare: At a level outside the gap of amorphous In₃GaZn₂O₈, one of the two charges would in time give its carrier to those bands. It stays at the defect here, since this thin cell's gap is wider or its own atoms hold it.", "With the passivant: Other charges were tried only in r²SCAN, which gave none that HSE06 took up. This cell can't show a shallow level.", "With the passivant: The defect may have further levels in its own layer's wider gap, since a charge whose orbital lies in the bands of amorphous In₃GaZn₂O₈ can't be kept on it here."], "conventions": "Edges, levels and orbitals count from each functional's own valence edge of amorphous In₃GaZn₂O₈, where that layer comes nearest to the bare defect. A built-in field makes that edge vary with depth, which moves any energy that changes the charge. A binding energy is what it takes to remove the passivant, and a reaction energy is negative where passivation gives energy off. An energy at an edge or at mid-gap has the Fermi level there in amorphous In₃GaZn₂O₈, and each defect in its lowest held charge. Atoms keep their numbers in the clean stack, added ones follow those, and z runs across the layers. Each near atom is at its periodic image nearest the defect, so a bond may cross the cell's edge. An IAO charge is an atom's charge in our DFT code's intrinsic atomic orbitals.", "band_edges_eV": {"HSE06": {"amorphous In₃GaZn₂O₈": {"valence": 0.0, "conduction": 2.26}, "amorphous HfO₂": {"valence": -0.42, "conduction": 5.14}}, "HISS": {"amorphous In₃GaZn₂O₈": {"valence": 0.0, "conduction": 3.19}, "amorphous HfO₂": {"valence": -0.47, "conduction": 5.89}}, "TASK": {"amorphous In₃GaZn₂O₈": {"valence": 0.0, "conduction": 2.07}, "amorphous HfO₂": {"valence": -0.59, "conduction": 4.73}}, "r²SCAN": {"amorphous In₃GaZn₂O₈": {"valence": 0.0, "conduction": 1.18}, "amorphous HfO₂": {"valence": -0.51, "conduction": 3.93}}}, "binding_energy_eV": {"against a free H atom and a free F atom": {"with both in charge +2": {"HSE06": 7.21, "HISS": 7.34, "r²SCAN": 7.6}, "at the valence edge": {"HSE06": 7.21, "HISS": 7.34, "r²SCAN": 7.6}, "at mid-gap": {"HSE06": 7.21, "HISS": 7.34, "r²SCAN": 7.6}, "at the conduction edge": {"HSE06": 7.21, "HISS": 7.34, "r²SCAN": 7.6}}}, "reaction_energy_at_mid-gap_eV": {"exchanging atoms with H₂ molecules and F₂ molecules": {"HSE06": -4.17, "HISS": -4.43, "r²SCAN": -4.41}, "from HF": {"HSE06": -1.27, "HISS": -1.39, "r²SCAN": -1.59}}, "effect on the gap of amorphous In₃GaZn₂O₈": {"bare, it has the charge +2 across the gap, as a fixed charge or an ionised donor; with the passivant, it has the charge +2 across the gap, as a fixed charge or an ionised donor": ["HSE06", "HISS", "r²SCAN"]}, "lowest_held_charges_as_the_Fermi_level_rises_through_that_gap": {"bare": {"HSE06": ["+2"], "HISS": ["+2"], "TASK": ["+2"], "r²SCAN": ["+2"]}, "passivated": {"HSE06": ["+2"], "HISS": ["+2"], "r²SCAN": ["+2"]}}, "charge_transition_levels_eV": {"bare": {"+2/0": {"HSE06": 3.38, "HISS": 4.03, "TASK": 2.73}}, "passivated": "No deep level was found."}, "agreement_of_the_functionals": {"spread_of_the_binding_energy_at_mid-gap": "0.39 eV, or 5% of HSE06's binding energy", "all_give_the_reaction_with_the_elements_one_sign": true, "all_give_one_effect_on_the_gap": true}, "bare_at_mid-gap_in_HSE06": [{"charge": "+2", "net_spin_moment_mu_B": 0, "atoms": [{"atom": "Zn51", "bonds_angstrom": {"O257": 1.807, "O114": 1.853, "O95": 1.937}, "bond_angles_degrees": [92.5, 123.6, 138.8], "iao_charge": 1.51, "iao_charge_in_the_clean_stack": 1.53}, {"atom": "Hf144", "bonds_angstrom": {"O237": 2.003, "O193": 2.005, "O128": 2.067, "O91": 2.094, "O212": 2.172, "O195": 2.334}, "iao_charge": 1.58, "iao_charge_in_the_clean_stack": 1.52}, {"atom": "Hf178", "bonds_angstrom": {"O242": 1.975, "O88": 2.013, "O137": 2.036, "O193": 2.056, "O97": 2.206, "O252": 2.278}, "iao_charge": 1.49, "iao_charge_in_the_clean_stack": 1.48}, {"atom": "In5", "bonds_angstrom": {"O250": 2.028, "O105": 2.065, "O249": 2.074, "O191": 2.381, "O260": 2.445, "O218": 2.48}, "iao_charge": 1.19, "iao_charge_in_the_clean_stack": 1.2}, {"atom": "O195", "bonds_angstrom": {"In2": 2.151, "In15": 2.17, "Hf143": 2.224, "Hf144": 2.334}, "bond_angles_degrees": [85.5, 93.2, 95.8, 102.1, 116.1, 141.7], "iao_charge": -0.84, "iao_charge_in_the_clean_stack": -0.85}, {"atom": "In9", "bonds_angstrom": {"O132": 2.058, "O65": 2.129, "O260": 2.139, "O83": 2.205, "O121": 2.366, "O250": 2.37}, "iao_charge": 1.17, "iao_charge_in_the_clean_stack": 1.18}, {"atom": "O218", "bonds_angstrom": {"Ga20": 2.064, "In15": 2.078, "Zn42": 2.13, "In5": 2.48}, "bond_angles_degrees": [78.5, 94.3, 94.9, 98.6, 157.4, 159.3], "iao_charge": -0.92, "iao_charge_in_the_clean_stack": -0.91}, {"atom": "O117", "bonds_angstrom": {"Zn57": 1.962, "Hf174": 1.987, "Hf164": 2.026}, "bond_angles_degrees": [104.4, 126.1, 127.8], "iao_charge": -0.89, "iao_charge_in_the_clean_stack": -0.9}], "distances_across_the_defect_angstrom": {"Hf144–Hf178": 3.54, "Zn51–Hf144": 4.19, "Zn51–Hf178": 4.26}, "new_bonds_angstrom": {"In5–O260": 2.44, "Hf144–O195": 2.33}, "broken_bonds_angstrom": {"In5–O195": 3.32, "In9–O218": 2.81, "O117–Hf178": 3.1, "Hf179–O193": 3.93}, "largest_move_of_a_host_atom_angstrom": {"within 5 Å": 1.42, "beyond": 0.55}, "included_correction_for_periodic_images_eV": 0.13}], "passivated_in_HSE06": [{"charge": "+2", "net_spin_moment_mu_B": 0, "atoms": [{"atom": "H261", "bonds_angstrom": {"O242": 0.965}, "iao_charge": 0.37}, {"atom": "F262", "bonds_angstrom": {"Zn51": 2.121, "Hf144": 2.244, "Hf178": 2.329}, "bond_angles_degrees": [96.2, 129.9, 131.4], "iao_charge": -0.59}, {"atom": "Zn51", "bonds_angstrom": {"O257": 1.835, "O114": 1.896, "O95": 1.958, "F262": 2.121}, "bond_angles_degrees": [90.2, 95.0, 104.0, 120.4, 120.7, 128.2], "iao_charge": 1.53, "iao_charge_in_the_clean_stack": 1.53}, {"atom": "Hf144", "bonds_angstrom": {"O237": 2.015, "O128": 2.094, "O91": 2.094, "O193": 2.115, "F262": 2.244, "O212": 2.256, "O195": 2.324}, "iao_charge": 1.6, "iao_charge_in_the_clean_stack": 1.52}, {"atom": "Hf178", "bonds_angstrom": {"O88": 1.941, "O137": 2.056, "O193": 2.125, "O242": 2.184, "O97": 2.22, "F262": 2.329, "O252": 2.46, "O117": 2.473}, "iao_charge": 1.53, "iao_charge_in_the_clean_stack": 1.48}, {"atom": "In5", "bonds_angstrom": {"O250": 2.023, "O105": 2.062, "O249": 2.074, "O191": 2.422, "O260": 2.436, "O218": 2.47}, "iao_charge": 1.19, "iao_charge_in_the_clean_stack": 1.2}, {"atom": "O195", "bonds_angstrom": {"In2": 2.141, "In15": 2.172, "Hf143": 2.211, "Hf144": 2.324}, "bond_angles_degrees": [87.5, 95.0, 97.0, 102.0, 114.1, 143.1], "iao_charge": -0.82, "iao_charge_in_the_clean_stack": -0.85}, {"atom": "In9", "bonds_angstrom": {"O132": 2.06, "O65": 2.131, "O260": 2.142, "O83": 2.207, "O121": 2.362, "O250": 2.378}, "iao_charge": 1.17, "iao_charge_in_the_clean_stack": 1.18}], "distances_across_the_defect_angstrom": {"Hf144–Hf178": 3.4, "Zn51–Hf144": 3.95, "Zn51–Hf178": 4.06}, "new_bonds_angstrom": {"In5–O260": 2.44, "Zn51–F262": 2.12, "Zn60–O213": 2.24, "Hf144–O195": 2.32, "Hf144–F262": 2.24, "Hf178–F262": 2.33, "O242–H261": 0.97}, "broken_bonds_angstrom": {"In5–O195": 3.41, "In9–O218": 2.8}, "largest_move_of_a_host_atom_angstrom": {"within 5 Å": 0.58, "beyond": 0.55}, "included_correction_for_periodic_images_eV": 0.17, "near_atoms_angstrom": {"F262": [-0.35, 0.76, -0.8], "O242": [0.7, -1.22, 0.66], "Hf178": [-0.51, 0.39, 1.5], "H261": [0.79, -1.76, 1.46], "O193": [0.29, 2.29, 1.0], "Hf144": [1.5, 2.02, -0.71], "O137": [-2.21, -0.77, 1.33], "O91": [2.51, 0.22, -1.11], "O97": [1.45, 0.54, 2.52], "Zn51": [-1.77, 0.54, -2.36], "Zn60": [0.06, -3.04, -0.6], "Hf147": [2.59, -1.68, -0.46], "O117": [-2.54, 1.79, 1.3], "O252": [-0.39, -1.46, 3.11], "O72": [-1.6, -3.1, 0.32], "O212": [1.2, 1.6, -2.9], "O257": [-3.24, 0.63, -1.25], "Zn57": [-1.37, 3.24, 0.47], "O88": [-1.01, 1.12, 3.22], "O114": [-1.14, -0.94, -3.35], "O128": [2.84, 2.25, 0.89], "Hf170": [-1.89, -2.66, 2.24], "O109": [1.78, -3.62, 0.31], "O237": [1.01, 3.91, -1.19], "O95": [-1.68, 1.66, -3.96], "O255": [-0.2, -3.87, 2.61], "In2": [3.39, 1.2, -3.01], "O195": [3.51, 2.79, -1.59], "O232": [2.23, -1.45, 4.02], "Hf143": [4.43, 3.39, 0.32], "In15": [2.69, 4.67, -2.3], "O191": [-4.42, 3.19, -2.64], "O132": [3.68, -3.1, -4.33], "O218": [2.68, 4.25, -4.33], "O249": [4.06, 1.99, -4.88], "O105": [-4.32, 2.77, -5.36], "In5": [5.09, 3.74, -4.47], "O83": [1.9, -4.88, -6.2], "O250": [4.89, -5.47, -3.56], "In9": [4.03, -4.67, -5.62], "O121": [-4.66, -4.22, -5.49], "O65": [4.1, -3.25, -7.21], "O260": [4.34, 4.48, -6.66]}}], "hydrogen's_vibrations_in_r²SCAN": {"charge": "+2", "stretches_with_only_that_bond's_atoms_moving_per_cm": [{"bond": "O242–H261", "length_angstrom": 0.969, "with_H": {"harmonic": 3675, "anharmonic_fundamental": 3491}, "with_D": {"harmonic": 2675, "anharmonic_fundamental": 2577}}]}, "higher_forms_with_the_passivant": {"charge +2": {"r²SCAN": [{"eV_higher": 0.35, "net_spin_moment_mu_B": 0, "new_bonds_angstrom": {"Zn51–F262": 2.02, "Zn60–O213": 2.05, "O109–H261": 0.99, "Hf144–O242": 2.27, "Hf144–F262": 2.13}, "broken_bonds_angstrom": {"Zn60–O242": 2.93}}, {"eV_higher": 0.64, "net_spin_moment_mu_B": 0, "new_bonds_angstrom": {"In5–O260": 2.38, "Zn51–F262": 2.09, "Hf144–O195": 2.35, "Hf144–F262": 2.26, "Hf178–H261": 2.27, "Hf178–F262": 2.31, "O252–H261": 1.05}, "broken_bonds_angstrom": {"In5–O195": 3.41}}]}}, "charges_tried_and_not_held_with_the_passivant": {"r²SCAN": {"0": "an electron lay in the stack's own empty states, wholly or in part"}}, "run_times": ["r²SCAN relaxation in our DFT code, 27 runs (259 to 261 atoms): 135 to 643 s each on 16 vCPUs (AMD EPYC, Intel Xeon).", "search of the defect's forms with the learned potential PET-MAD, 4 runs (259 to 261 atoms): 203 to 691 s each on 16 vCPUs (AMD EPYC, Intel Xeon).", "r²SCAN single point with a search for lower states in our DFT code, 3 runs (259 to 261 atoms): 176 to 284 s each on 32 vCPUs (AMD EPYC).", "r²SCAN rough single points on the proposed forms in our DFT code, 10 runs (259 to 261 atoms): 102 to 241 s each on 16 vCPUs (AMD EPYC).", "relaxations with a learned potential, and not DFT, 4 runs (259 to 261 atoms): 8 to 22 s each on one shared H100.", "HSE06 relaxation in our DFT code, 3 runs (259 to 261 atoms): 23 to 53 s each on one H200.", "HSE06 single point with a search for lower states in our DFT code (260 atoms): 1,199 s on 32 vCPUs (AMD EPYC).", "HSE06 relaxation in our DFT code, 2 runs (259 atoms): 327 to 387 s each on 32 vCPUs (AMD EPYC).", "HSE06 single point with a search for lower states in our DFT code, 2 runs (259 to 261 atoms): 65 to 66 s each on one H100.", "HSE06 single point with a search for lower states in our DFT code (259 atoms): 62 s on one H200.", "HISS single point with a search for lower states in our DFT code (259 atoms): 88 s on one H100.", "HISS single point with a search for lower states in our DFT code (260 atoms): 1,479 s on 32 vCPUs (AMD EPYC).", "HISS single point with a search for lower states in our DFT code, 2 runs (259 to 261 atoms): 81 to 83 s each on one H200.", "TASK single point with a search for lower states in our DFT code, 3 runs (259 to 260 atoms): 177 to 576 s each on 32 vCPUs (AMD EPYC).", "HSE06 relaxation in our DFT code (261 atoms): 31 s on one H100.", "r²SCAN displacements of hydrogen in our DFT code (261 atoms): 479 s on 16 vCPUs (AMD EPYC)."]}